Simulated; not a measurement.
{"formula": "NaGaSi2O6", "space_group": "C2/c", "property": "Bader charges", "method": {"name": "r²SCAN, with Bader's analysis of the density", "program": "our DFT code", "known_error": "In our tests on over 100 crystals, our DFT code's and VASP's mean charges of an element differed by 0.01 e in the median, and by about 0.3 e at most, in perchlorates, where our DFT code's match a calculation with all the electrons."}, "notes": ["Sites are numbered by element in the order of the structure's list, and are given only where an element's atoms differ by 0.05 e or more.", "A Bader charge is not an oxidation state: in a salt it's usually smaller, and in an alloy it also counts how the atoms share the space.", "Our own script averages the atoms' charges, and gives any maximum of the density on a bond between two like atoms of a non-metal or metalloid to those atoms.", "The remaining notes are on the crystal's structure and ground state.", "The gap in r²SCAN is typically 20 to 30% too narrow, by our tests."], "structure": {"cell": {"a": 9.566, "b": 8.696, "c": 5.277, "beta": 107.73}, "sites": [["Na", "4e", 0, 0.2001, 0.25], ["Ga", "4e", 0, 0.5976, 0.25], ["Si", "8f", 0.2087, 0.0913, 0.7668], ["O", "8f", 0.1121, 0.4215, 0.1341], ["O", "8f", 0.1408, 0.2592, 0.6965], ["O", "8f", 0.1472, 0.0098, 0.9914]], "relaxed_in": "r²SCAN", "starting_structure": "a measured one from the Crystallography Open Database"}, "values": {"mean_charges_e": {"Na": 0.89, "Ga": 2.08, "Si": 3.33, "O": -1.61}, "charges_of_unlike_sites_e": {"O1": -1.54, "O2": -1.58, "O3": -1.7}, "mean_basin_volumes_Å3": {"Na": 7.8, "Ga": 6.9, "Si": 2.7, "O": 14.1}}, "ground_state": {"method": "r²SCAN", "program": "our DFT code", "energy_above_hull_meV_per_atom": 0, "magnetic_order": "none"}, "run_times": {"this_property": ["Our DFT code, r²SCAN single point with Bader charges (20 atoms, 175 k-points): 12 s on 16 vCPUs (AMD EPYC)."]}}